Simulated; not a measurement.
{"formula": "MgTiV(PO4)3", "space_group": "Cc", "property": "band gap and magnetic moments under pressure", "method": {"name": "r²SCAN+U (U = 1.4 eV on Ti and 1 eV on V), from cells of slightly less and more volume with the shape and atoms relaxed, at 0 K", "program": "dft", "known_error": "In our tests of r²SCAN on nine mostly stiff crystals without moments, the gap's dE/d ln V was on average 1.0 eV from the measured one and its dE/dP 7 meV per GPa, though a soft crystal's error per GPa can be many times that, and those tests say nothing of a magnet's slopes."}, "notes": ["The remaining notes are on the crystal's structure and ground state.", "The crystal's structure is within 0.1 Å of space group R3c.", "In our tests on oxides, the gap in r²SCAN with a U missed measured ones by 0.5 eV on average, and was about as often too wide as too narrow.", "r²SCAN+U can choose the wrong magnetic order, or give one to a crystal that really has none.", "With a U, an order of the d orbitals can distort a crystal far more than it really does."], "caution": "The crystal's structure or ground state is in some doubt; see the notes after the results.", "structure": {"cell": {"a": 14.526, "b": 8.54, "c": 8.464, "beta": 124.4}, "sites": [["Mg", "4a", 0, 0.2494, 0], ["Ti", "4a", 0.1461, 0.25, 0.8552], ["V", "4a", 0.3608, 0.2481, 0.6413], ["P", "4a", 0.1064, 0.3987, 0.456], ["P", "4a", 0.2522, 0.0446, 0.2459], ["P", "4a", 0.4005, 0.3962, 0.0448], ["O", "4a", 0.0186, 0.3261, 0.26], ["O", "4a", 0.086, 0.4223, 0.9439], ["O", "4a", 0.0961, 0.3426, 0.6192], ["O", "4a", 0.1577, 0.1491, 0.0873], ["O", "4a", 0.1939, 0.0609, 0.813], ["O", "4a", 0.2186, 0.3558, 0.4987], ["O", "4a", 0.2852, 0.3482, 0.0002], ["O", "4a", 0.3057, 0.0547, 0.6715], ["O", "4a", 0.3441, 0.1484, 0.4048], ["O", "4a", 0.4131, 0.3376, 0.8914], ["O", "4a", 0.4185, 0.4253, 0.5595], ["O", "4a", 0.486, 0.3227, 0.2439]], "relaxed_in": "r²SCAN+U (U = 1.4 eV on Ti and 1 eV on V)", "starting_structure": "a calculated one from the Materials Project"}, "values": {"gap_slope_with_pressure_meV_per_GPa": -8.2, "gap_slope_with_log_volume_eV": 1.12, "least_direct_gap_slope_with_log_volume_eV": 1.16, "log_moment_slope_with_log_volume": 0.07, "hydrostatic_bulk_modulus_GPa": 137}, "ground_state": {"method": "r²SCAN+U", "program": "dft", "energy_above_hull_meV_per_atom": 9, "band_gap_eV": 1.35, "magnetic_order": "ferromagnetic", "kind_of_order_is_decided_in_this_method": false}, "notes_on_the_results": {"notes": ["With 2% less and more volume (steps of 0.02 in ln V), and the shape and atoms relaxed, in the same magnetic order, the pressure changes by +2.86 and −2.60 GPa, which is a bulk modulus of 137 GPa. Each 1% of volume changes a by 0.43%, b by 0.27% and c by 0.41%, and the angles too.", "The r²SCAN+U gap changes by −22 meV when squeezed and by +23 meV when stretched, so dE/d ln V is 1.12 eV and dE/dP is −8.2 meV per GPa.", "The least direct gap changes by −23 meV when squeezed and by +24 meV when stretched, so its dE/d ln V is 1.16 eV and its dE/dP is −8.5 meV per GPa.", "The integral of the spin density's size, which is 0.12 μB per atom, changes by −0.13% when squeezed and by +0.14% when stretched, so d ln m/d ln V is 0.07. The net moment doesn't change.", "The remaining notes are on the crystal's structure and ground state.", "The crystal's relaxation began in space group R3c with 36 atoms in the primitive cell, and didn't keep that symmetry.", "The magnetic order is undecided, since the lowest states are too close to rank with confidence.", "The gap depends on the order: in r²SCAN+U and on the same k-points, another state, with opposed spins and no net moment, has a gap that is 0.09 eV wider."]}, "run_times": {"this_property": ["r²SCAN+U relaxation in a fixed cell, 7 runs (36 atoms, 105 k-points, spin-polarised): from 81 s (1 step) to 5.1 min (7 steps) on 16 vCPUs (AMD EPYC), summing to 23 min.", "r²SCAN+U single point with band energies, 3 runs (36 atoms, 105 k-points, bands at 35 k-points, spin-polarised): 66 to 86 s each on 16 vCPUs (AMD EPYC), summing to 3.9 min.", "Together these used 7.2 vCPU-hours."]}}